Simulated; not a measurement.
{"formula": "Pb2VO2(SeO3)2Cl", "space_group": "P2_1", "property": "effective masses", "method": {"name": "r²SCAN without spin–orbit coupling or phonons, as the bare bands' conductivity masses, averaged over each edge's carriers at 300 K", "program": "The DFT code and BoltzTraP2 26.3.1", "known_error": "We have no test on bands as narrow as its holes', whose masses depend strongly on the functional, and whose real carriers often hop as small polarons, while in our tests the electrons' masses of 12 semiconductors were 8% off HSE06's."}, "notes": ["A carrier's mass is the harmonic mean over directions.", "The distance to the next band is the least at one k-point, among the states within 0.1 eV of the edge.", "Values are capped at 50 mₑ. A heavier mass is only rough, and the interpolation's noise can make it far too light.", "Coordinates of k are in the reciprocal axes of the conventional cell.", "The remaining notes are on the crystal's structure and ground state.", "The gap in r²SCAN is typically 20 to 30% too narrow, by our tests."], "structure": {"cell": {"a": 8.404, "b": 5.297, "c": 10.774, "beta": 112.11}, "sites": [["Pb", "2a", 0.1771, 0, 0.1862], ["Pb", "2a", 0.2982, 0.4585, 0.5028], ["V", "2a", 0.3517, 0.4724, 0.94], ["Se", "2a", 0.1265, 0.963, 0.8052], ["Se", "2a", 0.4897, 0.4534, 0.2737], ["Cl", "2a", 0.1212, 0.9408, 0.4424], ["O", "2a", 0.0864, 0.4136, 0.2555], ["O", "2a", 0.1352, 0.2333, 0.8939], ["O", "2a", 0.1843, 0.7366, 0.934], ["O", "2a", 0.3268, 0.3848, 0.127], ["O", "2a", 0.3341, 0.5108, 0.7862], ["O", "2a", 0.4188, 0.709, 0.334], ["O", "2a", 0.4409, 0.2278, 0.3698], ["O", "2a", 0.4734, 0.1547, 0.969]], "relaxed_in": "r²SCAN", "starting_structure": "a measured one from the Crystallography Open Database"}, "values": {"electron_mass_mₑ": 2.3, "electron_masses_by_direction_mₑ": {"along b": 0.81, "along a": 13, "normal to the ab plane": "over 50"}, "electron_density_of_states_mass_mₑ": 4.4, "effective_density_of_conduction_states_at_300_K_per_cm3": 2.3e+20, "conduction_bottom_at": "Γ", "distance_to_the_next_conduction_band_eV": 0.71, "hole_mass_mₑ": 4.3, "hole_masses_by_direction_mₑ": {"along b": 2.6, "at 2° from a": 3.7, "at 2° from the normal to the ab plane": 21}, "hole_density_of_states_mass_mₑ": 7.3, "effective_density_of_valence_states_at_300_K_per_cm3": 4.9e+20, "valence_top_at": "near k = (0, 0.36, 0.5)", "distance_to_the_next_valence_band_eV": 0.0}, "ground_state": {"method": "r²SCAN", "program": "dft", "energy_above_hull_meV_per_atom": 0, "magnetic_order": "none"}, "notes_on_the_results": {"notes": ["Electrons, whose edge lies at Γ: 0.81 mₑ along b, 13.3 along a and 640 normal to the ab plane, with a harmonic mean of 2.30. Their density-of-states mass, with all bands and valleys, is 4.37 mₑ. At the edge's own wavevector, the next band lies 0.83 eV higher. Among the states within 0.1 eV of the edge, that vertical distance falls to about 0.71 eV."]}, "run_times": {"this_property": ["r²SCAN single point with band energies, 6 runs (28 atoms, 24 k-points): from 19 s (bands at 39 k-points) to 2.0 min (bands at 320 k-points) on 16 vCPUs (AMD EPYC), summing to 8.0 min.", "r²SCAN single point with band energies (28 atoms, 24 k-points, bands at 2 k-points): 17 s on 4 vCPUs (AMD EPYC).", "BoltzTraP2, band interpolation and Boltzmann transport (28 atoms, 5 bands, 709 irreducible k-points): 15 s on 4 vCPUs (AMD EPYC).", "Together these used 2.2 vCPU-hours."]}}